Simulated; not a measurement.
{"material": "amorphous Si₇₈Mg₂₂ oxynitride with 78% N", "nominal_atomic_percent": {"Mg": 9.65, "N": 43.8, "O": 12.35, "Si": 34.2}, "how_its_cells_were_made": "The learned potential PET-MAD-S 1.6 cooled 6 melts of about 100 atoms (starting temperature 3700 to 3900 K) at 81 to 87 K/ps, with its pressure corrected to DFT's, to 45% of their starting temperature, and then to 300 K in a few ps. VASP, in r²SCAN+rVV10 without spin, then relaxed each glass's atoms and volume at 0 K. Springs kept the hot anions from pairing. So fast a quench leaves more disorder than a real glass has, and the composition may really crystallise or unmix.", "cell": "Number 4 of 6. One cell's values scatter about the glass's.", "atoms_in_the_cell": {"Mg": 10, "N": 44, "O": 12, "Si": 34}, "structure": {"method": "A learned potential's quench, last relaxed in r²SCAN+rVV10 by our DFT code.", "cubic_cell_side_angstrom": 10.345, "positions_angstrom": {"Mg": [[6.09, 3.36, 2.63], [7.04, 3.59, 6.85], [1.27, 0.23, 2.59], [4.73, 4.21, 9.95], [3.63, 8.5, 6.21], [2.0, 6.76, 9.11], [1.85, 1.05, 5.94], [8.44, 9.36, 1.88], [8.7, 0.99, 4.88], [8.88, 8.44, 8.4]], "N": [[4.81, 8.12, 2.08], [6.94, 8.38, 6.15], [9.94, 8.05, 2.39], [7.57, 2.09, 9.49], [9.18, 6.27, 0.1], [1.58, 4.52, 1.76], [3.1, 8.4, 9.24], [4.09, 5.66, 0.98], [9.5, 3.36, 0.75], [10.1, 0.97, 9.03], [7.39, 9.95, 3.7], [7.83, 10.12, 7.94], [1.67, 4.33, 4.36], [9.75, 0.71, 1.65], [5.91, 3.17, 4.99], [7.51, 6.79, 8.47], [5.94, 5.35, 3.25], [4.08, 5.21, 5.64], [0.83, 5.02, 9.44], [4.94, 6.98, 7.52], [2.62, 0.64, 8.54], [6.54, 0.14, 1.09], [9.57, 8.84, 10.27], [0.02, 6.97, 7.86], [8.77, 2.2, 6.76], [9.11, 5.48, 3.65], [10.27, 7.69, 5.06], [8.94, 4.26, 8.42], [3.91, 0.06, 0.81], [1.11, 2.85, 7.44], [2.53, 1.94, 2.57], [4.89, 9.61, 7.5], [7.61, 7.44, 3.73], [6.85, 5.6, 5.73], [5.08, 1.22, 3.32], [3.84, 1.48, 6.16], [1.83, 2.82, 9.92], [3.14, 5.05, 8.4], [3.0, 6.51, 3.33], [7.7, 2.18, 2.77], [10.29, 2.89, 3.4], [2.33, 9.13, 3.68], [5.12, 2.56, 0.92], [10.03, 4.83, 6.02]], "O": [[5.55, 4.32, 7.9], [0.28, 0.18, 4.67], [5.19, 1.43, 8.83], [1.44, 10.14, 0.46], [1.49, 6.99, 0.81], [4.88, 8.37, 4.57], [1.97, 6.49, 5.99], [6.69, 6.8, 1.02], [5.67, 8.6, 9.86], [1.87, 9.34, 6.27], [7.07, 4.62, 10.27], [6.36, 0.74, 5.83]], "Si": [[8.54, 1.24, 8.25], [10.18, 0.04, 0.15], [6.08, 1.52, 10.23], [5.24, 9.32, 0.92], [5.14, 1.66, 5.08], [6.66, 6.89, 6.99], [1.9, 3.99, 8.59], [2.79, 9.91, 9.93], [8.29, 3.56, 9.88], [9.25, 2.27, 2.11], [6.54, 9.86, 6.94], [9.74, 5.76, 8.89], [0.31, 6.51, 6.28], [5.32, 6.44, 1.84], [9.84, 3.5, 7.12], [5.5, 4.76, 4.9], [1.28, 1.68, 8.78], [4.12, 0.83, 7.72], [9.35, 7.25, 3.68], [4.38, 5.32, 7.36], [10.25, 4.37, 4.34], [10.17, 7.51, 0.84], [6.69, 0.8, 2.75], [2.55, 5.93, 1.69], [4.03, 1.51, 1.88], [0.75, 3.92, 0.41], [4.65, 8.29, 8.63], [7.5, 6.24, 10.08], [3.65, 8.17, 3.36], [7.47, 5.83, 4.07], [6.65, 8.61, 4.46], [1.65, 3.28, 2.98], [1.07, 9.06, 4.88], [2.67, 5.62, 4.78]]}}, "density": {"method": "The volume that VASP's r²SCAN+rVV10 gave after the learned potential's quench.", "known_error": "It was 4% from the measured density (root mean square) in 45 oxide glasses and dense films.", "g_per_cm3": 3.01}, "thermal_conductivity": {"method": "Calculated by the harmonic theory of Allen and Feldman, in r²SCAN+rVV10 without spin, by our plane-wave PAW DFT code. That relaxed the cell's atoms again at its volume, to 0.003 eV/Å, and found its force constants by perturbation theory, at 500 eV and Γ. They were interpolated to 4×4×4 wavevectors, with the long-ranged forces of the Born charges. A mode's diffusivity sums its couplings to the others by the heat flux, and we gave that sum's delta function a Gaussian's standard deviation of 1.7 meV, which is four spacings of the lower half of the modes. The modes have Bose–Einstein statistics, and the structure is frozen at every temperature. Anharmonicity, the long free paths of sound waves, any electrons' heat and a film's interfaces are left out.", "known_error": "It usually reads low, and it failed its check on films. For about 55 bulk oxide glasses at room temperature, it gave a median 0.8 of the measured value, and 0.65 to 1.1 for eight in ten. About a quarter of those were measured as diffusivities, which we multiplied by our own heat capacities. For 19 oxide and nitride films the median was 0.8 too, but that range was 0.5 to 1.6, and it predicted the changes between one laboratory's films no better than assuming none. In–Zn and In–Ga–Zn oxides read 0.45 to 0.75, and no oxide of Hf or Zr could be checked. Other temperatures are nearly unchecked, and the cold values can be much lower still, as Si₃N₄'s was at 100 K.", "cautions": ["Some of these results are doubtful; see the notes after them."], "at_300_k_w_per_m_k": 1.28, "along_x_y_and_z_at_300_k_w_per_m_k": [1.32, 1.29, 1.23], "by_temperature_w_per_m_k": {"100 K": 0.48, "150 K": 0.772, "200 K": 0.993, "250 K": 1.16, "300 K": 1.28, "400 K": 1.44, "500 K": 1.54, "600 K": 1.6}, "notes_on_the_results": {"cautions": ["In this cell, halving or doubling the Gaussian changes the value at 100 K by 14%."]}}, "dielectric_response": {"method": "Perturbation theory in r²SCAN+rVV10 by our DFT code, on a shifted 2×2×2 mesh, with the ions' part from the harmonic modes at Γ. One soft mode can dominate that part in a cell.", "known_error": "These weren't themselves checked against measurements. In 356 oxide cells both constants were a median 2% above those of a method in VASP, whose static constant erred by about 25% against measured oxides. That one was 1.6 to 1.8 times too high for five of nine films with much La or Zr, and only 0.4 to 0.6 of the four highest measured constants, those of Nb₂O₅, SrTa₂O₆, LaLuO₃ and a bismuth borate.", "electronic_dielectric_constant": 3.78, "static_dielectric_constant": 9.7, "mean_born_charges_e": {"Mg": 2.16, "N": -2.38, "O": -2.06, "Si": 3.18}}, "run_times": ["r²SCAN+rVV10 relaxation, perturbation theory with a field and Allen–Feldman sums in our DFT code (100 atoms): 359 s on 16 vCPUs (AMD EPYC)."]}